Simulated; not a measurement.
{"formula": "Sr4Bi2O9", "space_group": "P2_1/c", "property": "self-trapping of a carrier as a small polaron", "of": {"carrier": "hole"}, "method": {"name": "r²SCAN supercell at one k-point, searched from several distortions in PBEsol, with the carrier's self-interaction avoided by taking its energy from an orbital of the distorted, neutral cell and its forces from a run with a twentieth of it, and corrected for the cell's size", "program": "VASP 6.6.1, with our DFT code for the permittivities, and pydefect 0.10.1 for the correction", "known_error": "In 34 cases in oxides and halides, of which only three were free holes, it agreed with measurement on whether a carrier traps itself."}, "notes": ["The values leave out spin–orbit coupling.", "The remaining notes are on the crystal's structure and ground state.", "The gap in r²SCAN is typically 20 to 30% too narrow, by our tests."], "structure": {"cell": {"a": 8.45, "b": 6.124, "c": 19.716, "beta": 114.96}, "sites": [["Sr", "4e", 0.0718, 0.0525, 0.8293], ["Sr", "4e", 0.1592, 0.001, 0.6673], ["Sr", "4e", 0.2499, 0.5528, 0.0097], ["Sr", "4e", 0.4177, 0.0477, 0.1667], ["Bi", "2a", 0, 0, 0], ["Bi", "2b", 0.5, 0, 0], ["Bi", "4e", 0.3303, 0.5069, 0.8376], ["O", "4e", 0.0912, 0.2107, 0.5548], ["O", "4e", 0.143, 0.6637, 0.5986], ["O", "4e", 0.1518, 0.0513, 0.3792], ["O", "4e", 0.194, 0.1896, 0.2462], ["O", "4e", 0.2166, 0.7133, 0.2788], ["O", "4e", 0.2256, 0.5388, 0.4666], ["O", "4e", 0.4623, 0.0336, 0.6907], ["O", "4e", 0.4697, 0.2046, 0.9065], ["O", "4e", 0.4967, 0.7176, 0.9353]], "relaxed_in": "r²SCAN", "starting_structure": "a guess, made by putting other elements into another crystal's structure, and relaxing or resizing it with learned potentials"}, "values": {"trapping_energy_eV": null}, "ground_state": {"method": "r²SCAN", "program": "our DFT code", "energy_above_hull_meV_per_atom": 0, "magnetic_order": "none"}, "notes_on_the_results": {"notes": ["The supercell has 120 atoms, and its images lie 10.4 Å apart. In that cell, at one mean-value k-point, away from Γ, VASP relaxed five starting distortions with PBEsol, and then with r²SCAN the three lowest that stayed localised. In r²SCAN, at that k-point, the undistorted cell's highest filled orbital is 95% on O, counting only what lies within spheres about the atoms. The hole's level is the energy of the highest filled orbital of the distorted, neutral cell.", "Self-trapping energy: not settled, since from one starting structure its level reached the other band edge, which a semilocal gap puts too near, and the method can't follow it there. Another starting structure left the hole on a single O (one with 1 Bi and 4 Sr neighbours), where it gains 0.60 eV over a free one at the valence-band top, so by this method the trapping energy is at least that.", "In that state its level lies 1.44 eV above the valence-band top. These numbers, and the structure below, are only for information and may be wrong.", "69% of its orbital is on one O, with 15% on another O nearby. The first O's bond to Bi, of 2.08 Å, lengthens by 0.08 Å, and its 4 bonds to Sr, of 2.43 to 2.98 Å, lengthen by between 0.01 and 0.09 Å. Farther out, one O at 2.97 Å moves most, by 0.29 Å.", "These energies already include pydefect's correction for the cell's small size, mostly for the ions' polarisation beyond it. It lowers the hole's energy by 0.23 eV and deepens its level by 0.46 eV, but those parts depend on the supercell. The correction uses a high-frequency permittivity of 4.4 to 4.5 by axis, and a static permittivity of 16 to 25 by axis."]}, "run_times": {"this_property": ["Our DFT code, r²SCAN single point (60 atoms, 12 k-points): 12 s on 16 vCPUs (Intel Xeon).", "Our DFT code, r²SCAN DFPT Γ-point phonons, permittivity and Born charges with their ground state (60 atoms, 24 k-points, further k-points of its own for the field's response): 22 min on 16 vCPUs (Intel Xeon).", "pydefect, finite-size charge corrections, 8 runs: 3 to 10 s each on 4 vCPUs, summing to 39 s."]}}